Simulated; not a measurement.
{"formula": "Sr5Ti4MoO15", "space_group": "Cmmm", "property": "electric field gradients and quadrupole couplings", "method": {"name": "r²SCAN+U (U = 1.4 eV on Ti and 2.7 eV on Mo)", "program": "dft", "known_error": "In our tests on 74 crystals, none a known magnet or with a U, 83 quadrupole couplings lay typically 10% from the measured ones, but small ones can be far off, and in four salts with nearly degenerate d orbitals Fe's Mössbauer splittings were mostly 1.6 to 3 times too large."}, "notes": ["The gradients are for atoms at rest. Vzz is the tensor's principal value of largest size. A coupling is the size of eQVzz/h, for the isotope's tabulated quadrupole moment Q (Stone, IAEA, INDC(NDS)-0833, 2021). A site's number counts its element's sites in the structure's order.", "The gradients are those of the magnetic state, whose order, uneven filling of the orbitals or slight distortion can give a site a gradient or an asymmetry that the structure's symmetry forbids. Where it makes a site's atoms differ, the largest is given. An NQR line leaves out the hyperfine field of that order, which would split it.", "The remaining notes are on the crystal's structure and ground state.", "r²SCAN+U can choose the wrong magnetic order, or give one to a crystal that really has none."], "caution": "The crystal's structure or ground state is in some doubt; see the notes after the results.", "structure": {"cell": {"a": 5.567, "b": 27.889, "c": 3.911}, "sites": [["Sr", "2a", 0, 0, 0], ["Sr", "4i", 0, 0.2004, 0], ["Sr", "4i", 0, 0.3966, 0], ["Ti", "4j", 0, 0.1009, 0.5], ["Ti", "4j", 0, 0.2994, 0.5], ["Mo", "2c", 0.5, 0, 0.5], ["O", "2b", 0.5, 0, 0], ["O", "4f", 0.25, 0.25, 0.5], ["O", "4i", 0, 0.1016, 0], ["O", "4i", 0, 0.2996, 0], ["O", "8q", 0.2453, 0.0516, 0.5], ["O", "8q", 0.2489, 0.3491, 0.5]], "relaxed_in": "r²SCAN+U (U = 1.4 eV on Ti and 2.7 eV on Mo)", "starting_structure": "a guess, made by putting other elements into another crystal's structure, and relaxing or resizing it with learned potentials"}, "values": {"sites": {"Sr1": {"Vzz_1e21_V_per_m2": 1.43, "asymmetry": 0.0, "isotope": "87Sr", "quadrupole_coupling_size_MHz": 10.6, "highest_NQR_line_MHz": 1.76}, "Sr2": {"Vzz_1e21_V_per_m2": 0.28, "asymmetry": 0.53, "isotope": "87Sr", "quadrupole_coupling_size_MHz": 2.08, "highest_NQR_line_MHz": 0.338}, "Sr3": {"Vzz_1e21_V_per_m2": 1.16, "asymmetry": 0.07, "isotope": "87Sr", "quadrupole_coupling_size_MHz": 8.58, "highest_NQR_line_MHz": 1.43}, "Ti1": {"Vzz_1e21_V_per_m2": -0.19, "asymmetry": 0.54, "Vzz_axis": "along c (towards a neighbouring O)", "isotope": "49Ti", "quadrupole_coupling_size_MHz": 1.15, "highest_NQR_line_MHz": 0.24}, "Ti2": {"Vzz_1e21_V_per_m2": 0.15, "asymmetry": 0.45, "Vzz_axis": "along b", "isotope": "49Ti", "quadrupole_coupling_size_MHz": 0.894, "highest_NQR_line_MHz": 0.187}, "Mo": {"Vzz_1e21_V_per_m2": 4.09, "asymmetry": 0.6, "isotope": "95Mo", "quadrupole_coupling_size_MHz": 2.18, "highest_NQR_line_MHz": 0.616}, "O1": {"Vzz_1e21_V_per_m2": 1.36, "asymmetry": 0.33, "isotope": "17O", "quadrupole_coupling_size_MHz": 0.839, "highest_NQR_line_MHz": 0.246}, "O2": {"Vzz_1e21_V_per_m2": 2.02, "asymmetry": 0.02, "isotope": "17O", "quadrupole_coupling_size_MHz": 1.25, "highest_NQR_line_MHz": 0.375}, "O3": {"Vzz_1e21_V_per_m2": 1.72, "asymmetry": 0.0, "isotope": "17O", "quadrupole_coupling_size_MHz": 1.06, "highest_NQR_line_MHz": 0.319}, "O4": {"Vzz_1e21_V_per_m2": 1.99, "asymmetry": 0.07, "isotope": "17O", "quadrupole_coupling_size_MHz": 1.23, "highest_NQR_line_MHz": 0.369}, "O5": {"Vzz_1e21_V_per_m2": 3.06, "asymmetry": 0.51, "isotope": "17O", "quadrupole_coupling_size_MHz": 1.89, "highest_NQR_line_MHz": 0.542}, "O6": {"Vzz_1e21_V_per_m2": 2.07, "asymmetry": 0.03, "isotope": "17O", "quadrupole_coupling_size_MHz": 1.28, "highest_NQR_line_MHz": 0.385}}}, "ground_state": {"method": "r²SCAN+U", "program": "dft", "energy_above_hull_meV_per_atom": 5, "magnetic_order": "antiferromagnetic"}, "notes_on_the_results": {"notes": ["At Sr1, Sr2, Sr3, Mo, O1, O2, O3, O4, O5 and O6, a coarser mesh of k-points may change the gradient by up to a quarter, or by 0.04 × 10²¹ V/m² where it is small.", "The remaining notes are on the crystal's structure and ground state.", "The electrons with a U may settle in several states, and this is the lowest that a search found in this cell.", "The ground state's Fermi level lies about 1.0 eV above a gap of about 0.8 eV, with 4 electrons between them for every 50 atoms.", "The crystal comes out as a metal with its U, which suits insulators: a U favours moments, and an order of charges or orbitals that would open a gap can be missed."]}, "run_times": {"this_property": ["r²SCAN+U single point with electric field gradients, 2 runs (50 atoms, spin-polarised): 3.9 min (96 k-points) and 4.6 min (160 k-points) on 16 vCPUs (AMD EPYC)."]}}